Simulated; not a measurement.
{"step": "Zr(CH3O)(MeCp)2(CH3)* + H* → Zr(MeCp)2(CH3)* + CH3OH*", "abbreviations": {"MeCp": "methylcyclopentadienyl, C6H7"}, "face": "D0₂₃-ZrAl₃(110)", "about": "Part of a network of reactions for the thermal atomic layer deposition of ZrAl3 on itself. The slab was cut from the crystal at rev-vdW-DF2's lattice (a = 4.007, c = 17.296 Å), and is 8.6 Å thick, with its lowest 57% of atoms held and Al outermost. In rev-vdW-DF2 it had the lowest surface energy of 26 endings of 5 low-index faces that aren't polar, each in its smallest cell, at chemical potentials midway between those of the film's equilibria with its two neighbouring solids. In rev-vdW-DF2's tests of this slab with Cl, CO and an adatom, a finer k-mesh than the energies' moved an energy of adsorption by up to 0.03 eV (1.9%), a wider cell (where the site was the same) by 0.01 eV (0.7%), and more held layers by 0.05 eV (3.6%), where the percentages are of those energies' mean size. The film is taken to be this form of the crystal, though it may grow in another, or be amorphous.", "method": "Plane-wave PAW DFT in our DFT code. rev-vdW-DF2 made the structures and vibrations, from starts that learned potentials proposed, and r²SCAN+rVV10, optB88-vdW and RPBE are single points on those structures. optB88-vdW is close kin to rev-vdW-DF2, so their agreement shows little, and RPBE has no dispersion, so it binds large fragments too weakly. A star marks what is adsorbed. Each fragment is alone in its cell on a clean face, where a film that grows is crowded and rough. Energies are electronic, with no zero-point energy unless they say so. The slab is Al110Zr30, with its lowest 80 atoms held, in a cell of 2.45 nm² by 30 Å, with a dipole correction. Its k-mesh is 2×2 shifted for structures and 2×2 shifted for energies, which are extrapolated from a Gaussian smearing of 0.2 eV. Each energy had a search for lower electronic states. rev-vdW-DF2's also tested for a magnet, and the other methods have spin only where it found one. Wavenumbers are with the slab held still, so by the reduced mass the stretch of a bond to one of its atoms is too low, by up to about half where that atom is much the lighter. Reactants and products are each at their lowest found, and apart, from runs that aren't among those timed here. For a metal complex that any cycle doses, a whole silane, H2, O2, O3 and N2O, that is only among the forms in which it lands from the gas. Atoms count as bonded within 1.22 times the sum of their covalent radii plus 0.1 Å, and hollows of different stacking aren't told apart.", "search": "The learned potential PET-MAD began 18 scans and 40 guesses with the bonds half made, and refined the lowest. Another learned potential climbed from 32 copies of the lowest tops. DFT tried 2 of the lowest paths, and a lower one may exist. Moves between sites and conformers are taken to be faster than the step. One calculator jumped between all these structures, which is the likely cause of any warning on its trajectory's energy.", "known_errors": ["Against 15 barriers of small molecules on Ru, Rh, Ir and NiAl, derived from measurements (three are those of functionals that match molecular beams, one of them RPBE), the mean absolute error was 0.41 eV (46% of the mean size) in rev-vdW-DF2, 0.50 (55%) in r²SCAN+rVV10, 0.35 (39%) in optB88-vdW and 0.16 (18%) in RPBE. On average rev-vdW-DF2 put the 7 from the gas 0.56 eV (77%) too low, the 5 splittings on the surface 0.29 eV (31%) too low and the 3 recombinations 0.28 eV (22%) too high. In rev-vdW-DF2, 29 differences between them of over 0.2 eV (0.87 on average) were 58% off, and 86% had the right sign. So rev-vdW-DF2 missed our pass mark (0.2 eV and 25%, with differences under 50% off and 85% right in sign). RPBE met it. Trends between faces are barely tested. No measured case had a halogen, a precursor or a large ligand, or was on Mo or a silicide.", "In all 26 whole reactions that were checked against tabulated enthalpies (of metal halides, carbonyls and RuO₄), all four methods put the way from the gaseous precursor to the film too far uphill, by a mean 1.6 to 1.9 eV a molecule (47% to 57% of the mean size). Their spread doesn't show this error, and how it's shared among the steps is unknown.", "A random 162 steps were searched again on PET-MAD alone, about three times as hard and from another seed. In rev-vdW-DF2 its top was over 0.1 eV lower (about 14% of a typical barrier) in 24, and that much higher in 11. Only 10 of the lower ones were converged saddles that lead to the products, and those were at most 0.5 eV lower.", "As a test of the program alone, VASP made r²SCAN+rVV10 single points on the same structures for 1099 steps of smaller fragments without spin. Its barriers differed from our DFT code's by a mean 0.004 eV (0.6% of their mean size), and by at most 0.03."], "outcome": "The top is a saddle that was converged on DFT's forces, with a negative curvature along its mode. DFT relaxations from its two sides gave the structures before and after it. Those could stop at 0.05 eV/Å, so either may be a shelf and no true minimum. It's the highest point of a path of several stages, not all of which DFT followed.", "reaction_energy_eV": {"rev-vdW-DF2": 0.7, "r²SCAN+rVV10": 0.79, "optB88-vdW": 0.87, "RPBE": 0.61, "range": "0.26 eV, 35% of their mean size (0.17 eV without RPBE)", "signs": "agree"}, "in_rev-vdW-DF2": {"apart": {"Zr(CH3O)(MeCp)2(CH3)*": "O to 1 Al", "H*": "H to 2 Al", "Zr(MeCp)2(CH3)*": "Zr to 2 Al; C to 1 Al", "CH3OH*": "O to 1 Al"}, "along_the_path": {"before": {"eV_against_the_top_on_the_structures_mesh": -0.63, "parting_Zr1–O36_Å": 2.28, "forming_O36–H37_Å": 1.0, "bonded": "C to 1 Al"}, "top": {"eV_against_the_top_on_the_structures_mesh": 0.0, "parting_Zr1–O36_Å": 3.27, "forming_O36–H37_Å": 0.99, "bonded": "C to 1 Al; O to 1 Al"}, "after": {"eV_against_the_top_on_the_structures_mesh": -0.06, "parting_Zr1–O36_Å": 4.19, "forming_O36–H37_Å": 0.99, "bonded": "C to 1 Al; O to 1 Al"}}, "at_the_top": {"bonds_to_the_slab_Å": {"C2–Al(s)": [2.1], "O36–Al(s)": [2.16]}, "own_bonds_Å": {"Zr1–C2": 2.48, "Zr1–C10": 2.57, "C6–C10": 1.5, "Zr1–C11": 2.48, "C10–C11": 1.43, "Zr1–C13": 2.43, "C11–C13": 1.43, "Zr1–C15": 2.45, "C13–C15": 1.43, "Zr1–C17": 2.53, "C10–C17": 1.42, "C15–C17": 1.42, "Zr1–C23": 2.53, "C19–C23": 1.5, "Zr1–C24": 2.47, "C23–C24": 1.43, "Zr1–C26": 2.45, "C24–C26": 1.42, "Zr1–C28": 2.47, "C26–C28": 1.43, "Zr1–C30": 2.51, "C23–C30": 1.42, "C28–C30": 1.42, "C32–O36": 1.46}, "bader_charge_e": -0.25, "bader_charges_e": {"Zr1": 1.71, "C2": -0.74, "C6": 0.02, "C10": -0.12, "C11": -0.18, "C13": -0.16, "C15": -0.17, "C17": -0.14, "C19": 0.04, "C23": -0.12, "C24": -0.16, "C26": -0.17, "C28": -0.17, "C30": -0.16, "C32": 0.4, "O36": -1.2}, "work_function_eV": {"clean": 4.21, "with_it": 3.12}, "moment_of_the_cell_μB": 0.99, "largest_move_of_a_slab_atom_Å": 0.23, "structure_Å": "Zr1 0.00 0.00 4.15; C2 -0.89 -0.64 1.92; H3 0.10 -0.19 1.72; H4 -0.88 -1.57 2.52; H5 -1.68 0.08 2.17; C6 -2.54 2.54 3.64; H7 -2.64 2.17 2.61; H8 -3.55 2.87 3.94; H9 -1.91 3.45 3.63; C10 -2.02 1.52 4.60; C11 -1.02 1.73 5.60; H12 -0.53 2.67 5.81; C13 -0.89 0.52 6.35; H14 -0.25 0.37 7.22; C15 -1.77 -0.45 5.79; H16 -1.93 -1.47 6.14; C17 -2.46 0.18 4.71; H18 -3.21 -0.30 4.08; C19 2.68 1.22 6.21; H20 2.77 2.18 5.69; H21 1.97 1.35 7.04; H22 3.66 0.98 6.65; C23 2.26 0.13 5.27; C24 1.65 -1.11 5.62; H25 1.36 -1.40 6.62; C26 1.51 -1.91 4.44; H27 1.12 -2.92 4.40; C28 2.04 -1.15 3.36; H29 2.12 -1.48 2.32; C30 2.50 0.10 3.87; H31 2.97 0.88 3.28; C32 1.45 3.50 2.90; H33 2.50 3.23 2.72; H34 1.21 3.44 3.97; H35 1.26 4.51 2.50; O36 0.64 2.52 2.17; H37 -0.28 2.87 2.10; Al(s) -1.27 -1.08 -0.10; Al(s) 0.96 2.52 0.04"}}, "notes": ["Zr(CH3O)(MeCp)2(CH3)* is taken as it lands from the gas, with no full bond from its Zr to the slab. A form with one may be much lower, and may be the one in which it lands on another face.", "Whatever has over nine atoms other than H is in a wider cell than the rest. Each energy is taken against its own cell's clean slab."], "run_times": ["a search for a fragment's poses with the learned potential PET-MAD (176 atoms): 2,183 s on 16 vCPUs (Intel Xeon).", "a search for a step's saddles with the learned potential PET-MAD (177 atoms): 4,492 s on 16 vCPUs (AMD EPYC).", "rev-vdW-DF2 search for a saddle and its ends in our DFT code, with the learned potential PET-MAD choosing the steps, 2 runs (177 atoms): 5,187 to 7,513 s each on 16 vCPUs (AMD EPYC, Intel Xeon).", "rev-vdW-DF2 relaxation of a slab in our DFT code (140 atoms): 65 s on 16 vCPUs (AMD EPYC).", "rev-vdW-DF2 single point on a slab in our DFT code, with a search for lower electronic states, 3 runs (140 to 177 atoms): 97 to 773 s each on 16 vCPUs (AMD EPYC, Intel Xeon).", "r²SCAN+rVV10 single point on a slab in our DFT code, with a search for lower electronic states, 2 runs (140 to 177 atoms): 175 to 1,195 s each on 16 vCPUs (AMD EPYC, Intel Xeon).", "optB88-vdW single point on a slab in our DFT code, with a search for lower electronic states, 2 runs (140 to 177 atoms): 56 to 505 s each on 16 vCPUs (AMD EPYC, Intel Xeon).", "RPBE single point on a slab in our DFT code, with a search for lower electronic states, 2 runs (140 to 177 atoms): 41 to 184 s each on 16 vCPUs (AMD EPYC).", "searches for saddles and their ends with a learned potential, and not DFT (177 atoms): 40 s on one shared H100.", "rev-vdW-DF2 force constants of an adsorbate by finite differences in our DFT code, 7 runs (177 atoms): 1,789 to 8,014 s each on 16 vCPUs (AMD EPYC, Intel Xeon)."]}